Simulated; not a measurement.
{"formula": "Li2SnGeBr6", "space_group": "R3", "property": "Mössbauer parameters", "of": {"nucleus": "119Sn"}, "method": {"name": "r²SCAN+rVV10", "program": "dft", "known_error": "In our tests its isomer shifts missed 27 measured ones by 0.12 mm/s on average, and its splittings were typically a quarter off, and too large for tin(II)."}, "notes": ["The parameters are for atoms at rest. Velocities are for the γ ray of 23.87 keV. The splitting has the sign of eQVzz, for the excited level's tabulated quadrupole moment Q of −132 mb (Stone, IAEA, INDC(NDS)-0833, 2021).", "The isomer shift is against CaSnO₃ or SnO₂, from the density at the nucleus by a straight line that is fitted to the measured shifts of 27 sites. How well it ranks similar crystals hasn't been tested.", "Spin–orbit coupling is left out, which can move the gradients at and beside Sn. In our tests it moved some heavy elements' by next to nothing, and Bi's in Bi₂Se₃ by over half.", "The remaining notes are on the crystal's structure and ground state.", "The gap of a halide in r²SCAN+rVV10 is typically 25 to 35% too narrow, by our tests."], "structure": {"cell": {"a": 7.148, "c": 19.226}, "sites": [["Li", "3a", 0, 0, 0], ["Li", "3a", 0, 0, 0.4879], ["Sn", "3a", 0, 0, 0.1811], ["Ge", "3a", 0, 0, 0.669], ["Br", "9b", 0.0108, 0.3885, 0.7563], ["Br", "9b", 0.0116, 0.599, 0.2569]], "relaxed_in": "r²SCAN+rVV10", "starting_structure": "a calculated one from the Alexandria database"}, "values": {"sites": {"Sn": {"isomer_shift_mm_per_s": 3.92, "quadrupole_splitting_mm_per_s": 0.66, "Vzz_1e21_V_per_m2": -7.99, "asymmetry": 0, "Vzz_axis": "along c"}}}, "ground_state": {"method": "r²SCAN+rVV10", "program": "dft", "energy_above_hull_meV_per_atom": 24, "magnetic_order": "none"}, "notes_on_the_results": {"notes": ["By Löwdin's projections, Sn's valence shell holds 1.91 s and 1.49 p electrons, of which the p orbital along the axis of Vzz holds 0.56 electrons, and the two across it 0.47 each on average. These counts move charge from anions to cations, so they compare only between sites with like neighbours, and to about 0.03 electron. In our tests an imbalance of under 0.2 electron followed the gradient poorly. In a few test crystals an s electron was worth about +3.6 mm/s of shift, and a p electron −0.4."]}, "run_times": {"this_property": ["r²SCAN+rVV10 single point with electric field gradients (10 atoms, 162 k-points): 39 s on 4 vCPUs (Intel Xeon).", "r²SCAN+rVV10 single point (10 atoms, 162 k-points): 47 s on 4 vCPUs (Intel Xeon).", "Together these used 5.7 vCPU-minutes."]}}